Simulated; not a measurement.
{"formula": "EuOI", "space_group": "P4/nmm", "property": "dilute substitutional solute", "of": {"solute": "Si"}, "method": {"name": "r²SCAN+rVV10 supercell, relaxed in a fixed cell and corrected for its strain", "program": "dft", "known_error": "In pure non-magnetic metals, plain r²SCAN missed 22 measured heats of solution by 0.13 eV on average and up to 0.5, 32 changes of volume by 0.6 Å³ and up to 3.8, with transition metals' the worst, and 18 bindings with a vacancy by 0.07 eV and up to 0.2, and all three heats at saturation were 0.3 to 0.7 eV too high; no compound was checked; no magnet was checked in this functional."}, "notes": ["One atom of Si took the place of one of Eu or O or I in a ferromagnetic supercell of 48 atoms that repeats every 11.3 Å, and the atoms were relaxed in the fixed cell. Each of three unlike sites was calculated.", "The values leave out spin–orbit coupling.", "The remaining notes are on the crystal's structure and ground state.", "r²SCAN can make the volume of a compound of divalent Eu 5% too small. It also binds trivalent Eu too weakly, by about 0.6 eV for each Eu atom beyond its usual error, in our test against measurement."], "caution": "The crystal's structure or ground state is in some doubt; see the notes after the results.", "structure": {"origin_choice": 2, "cell": {"a": 3.98, "c": 9.267}, "sites": [["Eu", "2c", 0.25, 0.25, 0.1236], ["O", "2a", 0.75, 0.25, 0], ["I", "2c", 0.25, 0.25, 0.6694]], "relaxed_in": "r²SCAN+rVV10", "starting_structure": "a measured one from the Crystallography Open Database"}, "values": {"replaces": "Eu", "heat_of_solution_from_its_element_eV": -3.87, "chemical_potential_of_the_replaced_atom_for_that_heat_from_its_element_eV": -5.3, "heat_of_solution_at_saturation_eV": 1.71, "change_of_volume_Å3_per_solute_atom": -6.2}, "ground_state": {"method": "r²SCAN+rVV10", "program": "dft", "energy_above_hull_meV_per_atom": 0, "magnetic_order": "ferromagnetic"}, "notes_on_the_results": {"notes": ["Its heat of solution on Eu is −3.87 eV, counted from Si (space group Fd-3m), so dissolving it gives off heat. By these energies the host can't form from its gas at 1000 K and 1 bar, so that is in the growth that needs the least of it, with a chemical potential, counted from the element at 0 K, of −5.30 eV for Eu, in equilibrium with solid Eu₂O₂I from our own calculations and solid Eu₂O₃. The heat would be −0.77 eV on O and 0.49 eV on I. So those differences needn't be site preferences. The Si prefers the site of Eu to that of O by 3.83 eV where the host is grown poorest in Eu or I, and the site of Eu to that of O by 2.38 eV where it is poorest in O. At saturation the heat on Eu is 1.71 eV, with chemical potentials, counted from the elements at 0 K, of −4.86 eV for Si and −4.57 eV for Eu, in equilibrium with solid Eu₂O₂I from our own calculations, solid EuI₂ from the Materials Project and solid Eu₅Si₃O₁₃ from the Materials Project. That heat depends on how stable solid Eu₂O₂I really is, for which only a predicted structure was used. The higher the heat at saturation, the less dissolves.", "With the Si on Eu, relaxing moves the nearest atoms: 4 O by 0.17 Å inwards. The Si ends 1.26 Å off the site, and as nearest neighbours has 4 O at 1.71 Å. By the cell's stress and the host's bulk modulus, each atom of Si would shrink the crystal by 6.2 Å³, or 25% of a mean atom's volume. The Si has next to no moment. It changes the crystal's net moment by −5.03 μB.", "With the Si on O or I, a check fails. It seems to shift the Fermi level of so small a supercell, which can make its energy far too high. That bears only on a much dearer site's figure.", "No site between the atoms was calculated. Each cell was relaxed again after the Si had been pushed 0.3 Å off its place, so that no symmetry could hold it. That gained no more than 0.02 eV. A lower form may still have been missed. Zero-point motion and the entropy of vibrations are left out.", "The remaining notes are on the crystal's structure and ground state.", "Its Eu has a moment of about 6 μB, which marks it as trivalent, or nearly so. The real trivalent ion has no moment in its ground state, since its orbital moment, which is left out here, cancels its spin. r²SCAN+rVV10 also puts its one empty majority-spin 4f level at or just above the Fermi level, which closes any real gap or makes it far too narrow.", "r²SCAN puts europium's filled 4f states too high, which often closes a gap, and then makes its magnetic order unreliable. In that functional the crystal's electrons nearly fill whole bands, so the real one may well be a semiconductor.", "Spin–orbit coupling takes the ground state's density of states at the Fermi level from 0.68 to 0.99 per eV per atom. So large a change may come from a sharp peak, and is then unreliable.", "r²SCAN+rVV10 can choose the wrong magnetic order in a metal."]}, "run_times": {"this_property": ["Choice of a supercell: 2 s on 16 vCPUs (AMD EPYC).", "r²SCAN+rVV10 single point, 6 runs (spin-polarised): from 13 s (6 atoms, 1,000 k-points) to 5.9 min (48 atoms, 5×5×5 k-mesh) on 16 vCPUs (Intel Xeon), summing to 16 min.", "r²SCAN+rVV10 relaxation in a fixed cell, 9 runs (48 atoms, 16 k-points, spin-polarised): from 1.7 min (4 steps) to 8.0 min (7 steps) on 16 vCPUs (Intel Xeon), summing to 34 min.", "Together these used 13 vCPU-hours.", "Its runs, timed or not, include those on the perfect crystal, but not any shared ones behind its elements' energies and its competing phases."]}}